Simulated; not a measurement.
{"property": "migration barrier, by several methods", "host": "SiC", "host_structure": "4H", "defect": "interstitial H", "charge": 1, "unpaired_electrons": 0, "definition": "The highest point of the lowest path that was found on which the guest can travel without end in at least one direction, counted from the defect's lowest form (a form is a relaxed local minimum), at a fixed charge and spin. As for diffusion in equilibrium, the path needn't pass through that form, though a guest that starts there has to get out of it first. The guest may take a host atom's site while that atom stays beside it (within 3.3 Å for the lowest form, unless the path has a lower one, and about 4.7 Å on the way, or 0.3 Å more in the larger cell). It leaves out the energy to form the defect, and any trapping at others. That path is r²SCAN's, for travel within the (0 0 1) plane. A rough first look in r²SCAN tried the charges +1 and −1. This one was taken as the lowest of those over part of the gap. It needn't be the stable one at a given Fermi level.", "in_every_method": "The structures are r²SCAN's, in fixed supercells on the host's r²SCAN lattice, and the other methods' values are at those. A method shares the doubts of those that it builds on. There is no zero-point, thermal or spin–orbit term, and the two functionals have no added dispersion term. The values are for supercells with no spin polarisation, and a state with opposite moments on two parts of the defect can be lower. A charged cell has a uniform background, and no correction, which would nearly cancel in a barrier.", "check_against_measurements": "Only the two functionals were set against measurements of anything like this defect. The search can miss a lower form or path, which no later method would mend, and a measured barrier can include trapping or be along a harder direction.", "methods": [{"method": "r²SCAN", "program": "dft", "how": "Plane-wave PAW DFT, on the host's r²SCAN lattice, with the supercell fixed and all atoms free. Forms were relaxed from many starts and joined by climbing-image elastic bands, in r²SCAN at 420 eV, in 96 sites with one mean-value k-point. The search then went on from its low forms and hops in 400 sites with one mean-value k-point. In all it took 87 relaxations and 61 bands in r²SCAN. r²SCAN's barrier is from single points on the deciding structures, at 520 eV with 2×2×2 k-points. Those runs were made earlier, and aren't among the times below.", "known_error": "It missed 10 loosely measured barriers of interstitials, most in nitrides, by 0.43 eV on average (at worst 1.15 too low).", "barrier_eV": 0.54}, {"method": "HSE06", "program": "dft", "how": "r²SCAN's value, plus the change from r²SCAN to HSE06 in self-consistent single points, in 96 sites at 520 eV with one mean-value k-point.", "known_error": "With its own structures it did about as well as r²SCAN on those.", "barrier_eV": 0.57}, {"method": "RPA+ on r²SCAN's orbitals", "program": "dft", "how": "r²SCAN's value, plus the change from r²SCAN to exact exchange with random-phase correlation and a local short-range correction, evaluated once on r²SCAN's orbitals. That is for the whole cell of 96 sites at 500 eV, without the cores' correlation, at the one k-point (½, ½, 0).", "known_error": "It wasn't checked on this sort of defect, and was no nearer than r²SCAN to other guests' measured barriers. Another k-point moved its change by up to 0.24 eV in a test with a small gap, and by 0.03 or less in four others.", "barrier_eV": 0.59, "each_run_with_its_scf": ["9.7 minutes on 32 vCPUs, with 19 GiB", "9.2 minutes on 32 vCPUs, with 19 GiB"]}, {"method": "RPA+ on HSE06's orbitals", "program": "dft", "how": "HSE06's value, plus the change from HSE06 to exact exchange with random-phase correlation and a local short-range correction, evaluated once on HSE06's orbitals. That is for the whole cell of 96 sites at 500 eV, without the cores' correlation, at the one k-point (½, ½, 0).", "known_error": "It wasn't checked on this sort of defect, and was no nearer than r²SCAN to other guests' measured barriers. Other k-points moved its change by up to 0.05 eV in five hops in Si and Ge.", "barrier_eV": 0.6, "each_run_with_its_scf": ["13.2 minutes on 32 vCPUs, with 24 GiB", "11.1 minutes on 32 vCPUs, with 24 GiB"]}, {"method": "CCSD(T) embedded in RPA+", "program": "dft", "how": "The value in RPA+ on HSE06's orbitals, plus the change when coupled cluster with singles, doubles and perturbative triples replaces it for 56 electrons on and around 1 H, 7 C and 7 Si, in the same cell and at the same k-point. It keeps about 8 to 11 virtual natural orbitals for each occupied one, with an MP2 correction for more. The rest of the crystal stays in RPA+.", "known_error": "It wasn't checked on this sort of defect, and was no nearer than r²SCAN to other guests' measured barriers. A larger region or more virtual orbitals moved it by up to 0.03 eV in five simple closed-shell hops.", "doubts": ["Some of these results are doubtful; see the notes after them."], "barrier_eV": 0.6, "each_run_with_its_scf_and_rpa": ["36.8 minutes on 32 vCPUs, with 37 GiB", "30.1 minutes on 32 vCPUs, with 36 GiB"], "notes_on_the_results": {"doubts": ["The region's orbitals weren't clearly set apart from the rest in both structures, so the two regions may not be alike."]}}], "warnings_in_those_runs": {"correlation_precision": "With these settings, the correlated method runs partly below double precision."}, "structures": {"about": "r²SCAN's places in the smaller cell, in Å, of the atoms near the change, at the minimum and then at the saddle, where like atoms are paired by nearness. The saddle needn't lie beside the minimum, so the arrows needn't show a single hop, and an atom's periodic image may be nearer to the guest than the place that is shown. A star marks CCSD(T)'s region.", "unit_cell_ang": [[3.078, 0.0, 0.0], [-1.539, 2.665, 0.0], [0.0, 0.0, 10.077]], "supercell_ang": [[0.0, 0.0, 10.077], [0.0, 10.661, 0.0], [-9.233, -5.33, 0.0]], "atoms": ["H* 0.00 0.00 0.00 → 0.04 -0.60 -0.06", "C* -0.95 0.56 0.09 → -0.92 0.52 0.12", "C* 0.54 -2.08 0.14 → 0.53 -1.99 0.12", "Si* -1.04 -1.31 0.81 → -1.12 -1.27 0.87", "Si* 0.62 1.57 0.81 → 0.59 1.50 0.78", "C* 2.08 0.59 0.14 → 2.11 0.59 0.14", "Si* -1.01 0.60 -1.84 → -0.99 0.58 -1.80", "Si* 2.10 -1.20 0.77 → 2.13 -1.18 0.78", "Si* 0.55 -2.09 -1.77 → 0.55 -2.09 -1.80", "C* -0.99 -1.19 -2.40 → -0.99 -1.20 -2.40", "Si* 2.09 0.59 -1.77 → 2.10 0.59 -1.76", "C* 0.55 1.48 -2.40 → 0.56 1.47 -2.39", "C* -0.99 -1.20 2.66 → -1.00 -1.20 2.69", "C* -2.55 -2.10 0.13 → -2.57 -2.11 0.14", "Si* -2.54 1.48 0.78 → -2.52 1.46 0.76", "C 0.55 1.48 2.66 → 0.56 1.47 2.65", "C 2.09 -1.19 -2.39 → 2.09 -1.19 -2.39"]}, "run_times": ["r²SCAN single point, in the DFT code, 2 runs (97 atoms): 8 to 10 s each on 16 vCPUs (AMD EPYC).", "HSE06 single point, in the DFT code, 2 runs (97 atoms): 33 s each on 16 vCPUs (AMD EPYC).", "RPA+ single point on r²SCAN's orbitals, in the DFT code, 2 runs (97 atoms): 555 to 585 s each on 32 vCPUs (AMD EPYC).", "RPA+ single point on HSE06's orbitals, in the DFT code, 2 runs (97 atoms): 665 to 790 s each on 32 vCPUs (AMD EPYC).", "CCSD(T) within RPA+ single point on HSE06's orbitals, in the DFT code, 2 runs (97 atoms): 1,811 to 2,207 s each on 32 vCPUs (AMD EPYC)."]}